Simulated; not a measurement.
{"formula": "FeRh", "space_group": "R-3m", "property": "relaxed structure and formation energy", "method": {"name": "r²SCAN", "program": "dft", "known_error": "On magnetic metals in our tests, it missed measured formation enthalpies by 0.08 eV per atom and volumes by 2% on average. Its competing phases and elements may have used any of our builds. Put on one zero, their energies agreed within 0.13 meV per atom in nine of ten, but about one magnetic run in fifty ended in another state."}, "notes": ["A learned potential took the relaxation's first steps, and DFT finished it. No distortion of lower symmetry was looked for, except any that an order of spins or orbitals brings, so the crystal may be unstable against one.", "The hull is built from a list of measured and predicted phases of these elements, in the same method. Most of those were relaxed by a learned potential and then loosely by DFT, which in a few left the potential's cell as it was.", "In our tests the cohesive energies of 22 transition metals missed by 0.4 eV per atom on average, and a compound carries its elements' errors in proportion.", "The states at the Fermi level are averaged over about 0.1 eV.", "The formation energy is relative to ferromagnetic bcc Fe and fcc Rh.", "The relaxed crystal is itself among the listed phases, one from the Materials Project.", "r²SCAN puts the magnetic metals Cr, Fe and Co too low in energy beside many of their compounds, so one that has been made can seem unstable, most of all where that element is among its competing phases. In our tests, the formation energies of CoSb, Co₂P, Zr₂Co, HfCo₂, FeGe, FeSi and Cr₃Si lay about 0.1 to 0.2 eV per atom above measured ones, but those of Pt's alloys with Cr or Fe (CrPt₃, FePt, FePt₃ and Fe₃Pt) lay about as far below.", "r²SCAN can give a metal moments that are too large, or that the real one lacks, and can choose the wrong order."], "caution": "Some of these results are doubtful; see the notes after them.", "structure": {"cell": {"a": 2.672, "c": 12.693}, "sites": [["Fe", "3a", 0, 0, 0], ["Rh", "3b", 0, 0, 0.5]], "relaxed_in": "r²SCAN", "before_relaxation": {"source": "a calculated one from the Materials Project", "space_group": "R-3m", "cell": {"a": 2.702, "c": 12.788}, "sites": [["Fe", "3a", 0, 0, 0], ["Rh", "3b", 0, 0, 0.5]]}}, "values": {"formation_energy_eV_per_atom": -0.081, "energy_above_hull_meV_per_atom": 154, "cohesive_energy_eV_per_atom": 5.13, "band_gap_eV": 0.0, "states_at_fermi_level_per_eV_per_atom": 0.8, "unenhanced_sommerfeld_coefficient_mJ_per_K2_per_mol_of_atoms": 1.88, "density_g_per_cm3": 10.08, "volume_Å3_per_atom": 13.08, "magnetic_order": "antiferromagnetic", "kind_of_order_is_decided_in_this_method": true, "net_moment_μB_per_formula_unit": 0.0, "dimensions_of_bonding": 3, "is_polar": false, "nearest_neighbours_Å": {"Fe–Rh": 2.62}, "neighbours": {"Fe": "6 Rh at 2.62 Å and 6 Fe at 2.67 Å [cuboctahedron]", "Rh": "6 Fe at 2.62 Å and 6 Rh at 2.67 Å [cuboctahedron]"}, "lowest_mixture_of_other_formulas": [{"formula": "Fe9Rh7", "space_group": "Pm-3m", "share_of_atoms": 0.857, "formation_energy_eV_per_atom": -0.226, "structure_is_by_analogy": true}, {"formula": "FeRh7", "space_group": "Fm-3m", "share_of_atoms": 0.143, "formation_energy_eV_per_atom": -0.065, "structure_is_from": "Alexandria"}], "energy_above_that_mixture_meV_per_atom": 121}, "measured": ["Measured on FeRh (CsCl-type, Pm-3m): saturation moment per atom 1.85 μB (polycrystal, 52.0 at.% Rh; high-temperature ferromagnetic phase, extrapolated to 0 K, magnetization).", "Measured on FeRh (Pm-3m): volume 13.41 Å³/atom (diffraction)."], "notes_on_the_results": {"notes": ["The crystal lies 154 meV per atom above another structure of this formula, a measured one (COD 1541194) in space group Pm-3m. That structure has a formation energy of −0.235 eV per atom and 13.5 Å³ per atom, and is listed with 2 atoms in its primitive cell. On its own mesh of k-points, that structure's gap is zero in r²SCAN.", "Against the structure on which the magnetic orders were first compared, the lowest one's relaxation strains the crystal by up to 2.0%."]}, "run_times": {"relaxation_and_ground_state": ["The learned potential PET-OMat, first guess at the structure, which DFT may not use (2 atoms): 6 s on 4 vCPUs (AMD EPYC).", "r²SCAN single point, 9 runs: from 6 s (2 atoms, 432 k-points, spin-polarised) to 27 s (8 atoms, 784 k-points, spin-polarised, light settings) on 4 vCPUs (Intel Xeon), summing to 2.0 min.", "r²SCAN single point, 5 runs (spin-polarised, light settings): from 11 s (4 atoms, 1,568 k-points) to 26 s (8 atoms, 800 k-points) on 16 vCPUs (Intel Xeon), summing to 1.8 min.", "r²SCAN relaxation, 2 runs (spin-polarised): 24 s (4 atoms, 784 k-points, 6 steps) and 47 s (2 atoms, 4,000 k-points, 9 steps) on 4 vCPUs (Intel Xeon).", "r²SCAN relaxation, 2 runs (spin-polarised): 16 s (4 atoms, 4,563 k-points, 6 steps) and 25 s (2 atoms, 8,788 k-points, 7 steps) on 16 vCPUs (Intel Xeon).", "r²SCAN single point with band energies (4 atoms, 4,563 k-points, bands at 438 k-points, spin-polarised): 15 s on 16 vCPUs (Intel Xeon).", "Together these used 56 vCPU-minutes."]}}